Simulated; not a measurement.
{"formula": "RbCaBiCl6", "space_group": "P-31c", "property": "effective masses", "method": {"name": "r²SCAN+rVV10 without spin–orbit coupling or phonons, as the bare bands' conductivity masses, averaged over each edge's carriers at 300 K", "program": "The DFT code and BoltzTraP2 26.3.1"}, "notes": ["A carrier's mass is the harmonic mean over directions.", "The distance to the next band is the least at one k-point, among the states within 0.1 eV of the edge.", "Spin–orbit coupling on its heavy atoms can change the masses markedly.", "The remaining notes are on the crystal's structure and ground state.", "Without spin–orbit coupling, the gap in r²SCAN+rVV10 of a compound of Pb, Bi or Po can be far wider than the real one, as it is in PbTe and Bi₂Te₃.", "With spin–orbit coupling a gap in r²SCAN+rVV10 is usually too narrow, so it needn't be nearer the real one than the gap without."], "caution": "Some of these results are doubtful; see the notes after them.", "structure": {"cell": {"a": 7.126, "c": 13.557}, "sites": [["Rb", "2b", 0, 0, 0], ["Ca", "2c", "1/3", "2/3", 0.25], ["Bi", "2d", "2/3", "1/3", 0.25], ["Cl", "12i", 0.0012, 0.3752, 0.6358]], "relaxed_in": "r²SCAN+rVV10", "starting_structure": "a calculated one from the Alexandria database"}, "values": {"electron_mass_mₑ": 4.0, "electron_masses_by_direction_mₑ": {"in the ab plane": 2.9, "along c": 14}, "electron_density_of_states_mass_mₑ": 4.4, "effective_density_of_conduction_states_at_300_K_per_cm3": 2.3e+20, "conduction_bottom_at": "Γ", "distance_to_the_next_conduction_band_eV": 0.0, "hole_mass_mₑ": 18, "hole_masses_by_direction_mₑ": {"in the ab plane": 15, "along c": 32}, "hole_density_of_states_mass_mₑ": 19, "effective_density_of_valence_states_at_300_K_per_cm3": 2.1e+21, "valence_top_at": "M", "distance_to_the_next_valence_band_eV": 0.0}, "ground_state": {"method": "r²SCAN+rVV10", "program": "dft", "energy_above_hull_meV_per_atom": 26, "magnetic_order": "none"}, "notes_on_the_results": {"notes": ["With spin–orbit coupling the conduction bottom is at H, so the electrons' masses may differ from these."], "on_the_method": {"known_error": "We have no test on bands as narrow as its electrons' and holes', whose masses depend strongly on the functional, and whose real carriers often hop as small polarons."}}, "run_times": {"this_property": ["r²SCAN+rVV10 single point with band energies, 5 runs (18 atoms, 32 k-points): from 8 s (bands at 17 k-points) to 98 s (bands at 320 k-points) on 16 vCPUs, summing to 3.6 min.", "BoltzTraP2, band interpolation and Boltzmann transport (18 atoms, 8 bands, 108 irreducible k-points): 3 s on 4 vCPUs (Intel Xeon).", "Together these used 57 vCPU-minutes."]}}